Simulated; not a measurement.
{"series": "Core levels after adsorption of compounds of Mo on amorphous HfO₂ with 6.7 OH per nm²", "what_changes": "the ligands", "about": "These values are gathered from the members' own records, and the series may have further members that aren't given here. A pair of members is compared in the methods that have both. The methods disagree on it if two put it in opposite orders, each by more than any stated margin, and it's otherwise too close to tell if one is within that margin. Signs are counted likewise. A percentage is null where the mean size is within the margin. Agreement between methods doesn't show that they're right.", "quantities": [{"quantity": "Mo 3d5/2 binding energy from the clean face's vacuum level, in eV", "methods_and_checks": ["Plane-wave PAW DFT in VASP 6.6.1, as the difference of total energies with and without a core hole, corrected on a surface for the hole's periodic images. Each functional takes the same structure, which r²SCAN+rVV10 in our DFT code relaxed, mostly from a learned potential's proposal. Each element's binding energies are tied to one measured line, so the functionals' agreement on their size shows little, and it's their changes between members that test them. The runs have a frozen core, and on our test molecules r²SCAN's 2p shifts of Al, Si, P and S were on average 6 to 7% larger than all-electron PySCF's, by up to 0.6 eV, and some metals' were off by as large a share or more. A small shift whose initial- and final-state parts nearly cancel can be off by a larger one. A member with unlike atoms of an element gives the sort that its note names. Unless the quantity names an element, that atom can be of another element from one member to the next, as the one that binds comes first. Outside metals each face has its own zero, its vacuum level, so a change of binding energy between faces includes that of their potentials, and spectra wouldn't show it as it stands. Members can differ in their site and coverage, and their own records have the known errors."], "members": [{"member": "MoO2Cl2", "note": "3d5/2 of Mo in MoO2Cl2, bonded to 2 O and 2 Cl, and to 2 O of the surface; its own record has a doubt; its sort is unchecked against measurements. Its energy was slow to settle, probably as electrons drifted into a level that the hole pulls down, so every functional's value may include some or all of that transfer. Its values, but for PBEsol's, are from a second start, which stops sooner, with less transfer of electrons, and where a transfer is real the first may be the better.", "HSE06": 238.2, "PBEsol": 236.78}, {"member": "MoOCl4", "note": "3d5/2 of Mo in MoOCl4, bonded to O and 4 Cl, and to O of the surface; its own record has a doubt; its sort is unchecked against measurements. Its energy was slow to settle, probably as electrons drifted into a level that the hole pulls down, so every functional's value may include some or all of that transfer. Its values, but for PBEsol's, are from a second start, which stops sooner, with less transfer of electrons, and where a transfer is real the first may be the better.", "HSE06": 238.25, "PBEsol": 236.8}, {"member": "MoF6", "note": "3d5/2 of Mo in MoF6, bonded to 6 F, and to O of the surface; its own record has a doubt; its sort is unchecked against measurements. Its energy was slow to settle, probably as electrons drifted into a level that the hole pulls down, so every functional's value may include some or all of that transfer. Its values, but for PBEsol's, are from a second start, which stops sooner, with less transfer of electrons, and where a transfer is real the first may be the better.", "HSE06": 240.37, "PBEsol": 238.57}, {"member": "Mo(CO)6", "note": "", "r²SCAN": 234.0, "HSE06": 234.02, "PBEsol": 233.87}, {"member": "Mo(NMe2)4", "note": "3d5/2 of Mo in Mo(NMe2)4, bonded to 4 N, and to 2 O of the surface; its own record has a doubt; its sort is unchecked against measurements", "r²SCAN": 233.48, "HSE06": 234.04, "PBEsol": 233.2}]}, {"quantity": "shift of the named atom's line from the free molecule's, in eV", "methods_and_checks": ["Plane-wave PAW DFT in VASP 6.6.1, as the difference of total energies with and without a core hole, corrected on a surface for the hole's periodic images. Each functional takes the same structure, which r²SCAN+rVV10 in our DFT code relaxed, mostly from a learned potential's proposal. Each element's binding energies are tied to one measured line, so the functionals' agreement on their size shows little, and it's their changes between members that test them. The runs have a frozen core, and on our test molecules r²SCAN's 2p shifts of Al, Si, P and S were on average 6 to 7% larger than all-electron PySCF's, by up to 0.6 eV, and some metals' were off by as large a share or more. A small shift whose initial- and final-state parts nearly cancel can be off by a larger one. A member with unlike atoms of an element gives the sort that its note names. Unless the quantity names an element, that atom can be of another element from one member to the next, as the one that binds comes first. Outside metals each face has its own zero, its vacuum level, so a change of binding energy between faces includes that of their potentials, and spectra wouldn't show it as it stands. Members can differ in their site and coverage, and their own records have the known errors."], "members": [{"member": "MoO2Cl2", "note": "3d5/2 of Mo in MoO2Cl2, bonded to 2 O and 2 Cl, and to 2 O of the surface; counted from free MoO2Cl2's Mo bonded to 2 O and 2 Cl; its own record has a doubt; its sort is unchecked against measurements. Its energy was slow to settle, probably as electrons drifted into a level that the hole pulls down, so every functional's value may include some or all of that transfer. Its values, but for PBEsol's, are from a second start, which stops sooner, with less transfer of electrons, and where a transfer is real the first may be the better.", "HSE06": -2.07, "PBEsol": -2.37}, {"member": "MoOCl4", "note": "3d5/2 of Mo in MoOCl4, bonded to O and 4 Cl, and to O of the surface; counted from free MoOCl4's Mo bonded to O and 4 Cl; its own record has a doubt; its sort is unchecked against measurements. Its energy was slow to settle, probably as electrons drifted into a level that the hole pulls down, so every functional's value may include some or all of that transfer. Its values, but for PBEsol's, are from a second start, which stops sooner, with less transfer of electrons, and where a transfer is real the first may be the better.", "HSE06": -2.54, "PBEsol": -2.74}, {"member": "MoF6", "note": "3d5/2 of Mo in MoF6, bonded to 6 F, and to O of the surface; counted from free MoF6's Mo bonded to 6 F; its own record has a doubt; its sort is unchecked against measurements. Its energy was slow to settle, probably as electrons drifted into a level that the hole pulls down, so every functional's value may include some or all of that transfer. Its values, but for PBEsol's, are from a second start, which stops sooner, with less transfer of electrons, and where a transfer is real the first may be the better.", "r²SCAN": -4.38, "HSE06": -4.46, "PBEsol": -4.34}, {"member": "Mo(CO)6", "note": "", "r²SCAN": -0.85, "HSE06": -0.82, "PBEsol": -0.93}, {"member": "Mo(NMe2)4", "note": "3d5/2 of Mo in Mo(NMe2)4, bonded to 4 N, and to 2 O of the surface; counted from free Mo(NMe2)4's Mo bonded to 4 N; its own record has a doubt; its sort is unchecked against measurements", "r²SCAN": -0.01, "HSE06": 0.02, "PBEsol": -0.08}]}, {"quantity": "O 1s binding energy from the clean face's vacuum level, in eV", "methods_and_checks": ["Plane-wave PAW DFT in VASP 6.6.1, as the difference of total energies with and without a core hole, corrected on a surface for the hole's periodic images. Each functional takes the same structure, which r²SCAN+rVV10 in our DFT code relaxed, mostly from a learned potential's proposal. Each element's binding energies are tied to one measured line, so the functionals' agreement on their size shows little, and it's their changes between members that test them. The runs have a frozen core, and on our test molecules r²SCAN's 2p shifts of Al, Si, P and S were on average 6 to 7% larger than all-electron PySCF's, by up to 0.6 eV, and some metals' were off by as large a share or more. A small shift whose initial- and final-state parts nearly cancel can be off by a larger one. A member with unlike atoms of an element gives the sort that its note names. Unless the quantity names an element, that atom can be of another element from one member to the next, as the one that binds comes first. Outside metals each face has its own zero, its vacuum level, so a change of binding energy between faces includes that of their potentials, and spectra wouldn't show it as it stands. Members can differ in their site and coverage, and their own records have the known errors."], "members": [{"member": "MoO2Cl2", "note": "1s of O in MoO2Cl2, bonded to Mo, and to Hf of the surface; its sort is unchecked against measurements", "r²SCAN": 535.55, "HSE06": 535.61, "PBEsol": 535.59}, {"member": "MoOCl4", "note": "1s of O in MoOCl4, bonded to Mo; its own record has a doubt; its sort is unchecked against measurements. Its energy was slow to settle, probably as electrons drifted into a level that the hole pulls down, so every functional's value may include some or all of that transfer. Its values, but for PBEsol's, are from a second start, which stops sooner, with less transfer of electrons, and where a transfer is real the first may be the better.", "r²SCAN": 536.28, "HSE06": 536.45, "PBEsol": 536.22}, {"member": "Mo(CO)6", "note": "", "r²SCAN": 538.79, "HSE06": 538.8, "PBEsol": 538.71}], "agreement": {"margin": 0.1, "all methods": {"on_each_member's_sign": {"agree": 3, "disagree": 0}, "on_each_pair's_order": {"agree": 3, "disagree": 0}}, "HSE06 against r²SCAN": {"on_each_member's_sign": {"agree": 3, "disagree": 0}, "on_each_pair's_order": {"agree": 3, "disagree": 0}, "mean_difference": 0.08, "mean_absolute_difference_as_percent_of_the_mean_size": 0.0, "mean_absolute_difference_in_changes_between_members_as_percent_of_their_mean_size": 4.9}, "PBEsol against r²SCAN": {"on_each_member's_sign": {"agree": 3, "disagree": 0}, "on_each_pair's_order": {"agree": 3, "disagree": 0}, "mean_difference": -0.0333, "mean_absolute_difference_as_percent_of_the_mean_size": 0.0, "mean_absolute_difference_in_changes_between_members_as_percent_of_their_mean_size": 3.7}}}, {"quantity": "Cl 2p3/2 binding energy from the clean face's vacuum level, in eV", "methods_and_checks": ["Plane-wave PAW DFT in VASP 6.6.1, as the difference of total energies with and without a core hole, corrected on a surface for the hole's periodic images. Each functional takes the same structure, which r²SCAN+rVV10 in our DFT code relaxed, mostly from a learned potential's proposal. Each element's binding energies are tied to one measured line, so the functionals' agreement on their size shows little, and it's their changes between members that test them. The runs have a frozen core, and on our test molecules r²SCAN's 2p shifts of Al, Si, P and S were on average 6 to 7% larger than all-electron PySCF's, by up to 0.6 eV, and some metals' were off by as large a share or more. A small shift whose initial- and final-state parts nearly cancel can be off by a larger one. A member with unlike atoms of an element gives the sort that its note names. Unless the quantity names an element, that atom can be of another element from one member to the next, as the one that binds comes first. Outside metals each face has its own zero, its vacuum level, so a change of binding energy between faces includes that of their potentials, and spectra wouldn't show it as it stands. Members can differ in their site and coverage, and their own records have the known errors."], "members": [{"member": "MoO2Cl2", "note": "2p3/2 of Cl in MoO2Cl2, bonded to Mo; the mean of 1 at 203.14 and 1 at 203.60 in r²SCAN; its sort is unchecked against measurements", "r²SCAN": 203.37, "HSE06": 203.46, "PBEsol": 203.38}, {"member": "MoOCl4", "note": "2p3/2 of Cl in MoOCl4, bonded to Mo, and to Hf of the surface; its sort is unchecked against measurements", "r²SCAN": 203.25, "HSE06": 203.31, "PBEsol": 203.25}], "agreement": {"margin": 0.1, "all methods": {"on_each_member's_sign": {"agree": 2, "disagree": 0}, "on_each_pair's_order": {"agree": 1, "disagree": 0}}, "HSE06 against r²SCAN": {"on_each_member's_sign": {"agree": 2, "disagree": 0}, "on_each_pair's_order": {"agree": 1, "disagree": 0}, "mean_difference": 0.075, "mean_absolute_difference_as_percent_of_the_mean_size": 0.0, "mean_absolute_difference_in_changes_between_members_as_percent_of_their_mean_size": 25.0}, "PBEsol against r²SCAN": {"on_each_member's_sign": {"agree": 2, "disagree": 0}, "on_each_pair's_order": {"agree": 1, "disagree": 0}, "mean_difference": 0.005, "mean_absolute_difference_as_percent_of_the_mean_size": 0.0, "mean_absolute_difference_in_changes_between_members_as_percent_of_their_mean_size": 8.3}}}, {"quantity": "shift from the substrate's own line, of a surface atom that the species has changed, in eV", "methods_and_checks": ["Plane-wave PAW DFT in VASP 6.6.1, as the difference of total energies with and without a core hole, corrected on a surface for the hole's periodic images. Each functional takes the same structure, which r²SCAN+rVV10 in our DFT code relaxed, mostly from a learned potential's proposal. Each element's binding energies are tied to one measured line, so the functionals' agreement on their size shows little, and it's their changes between members that test them. The runs have a frozen core, and on our test molecules r²SCAN's 2p shifts of Al, Si, P and S were on average 6 to 7% larger than all-electron PySCF's, by up to 0.6 eV, and some metals' were off by as large a share or more. A small shift whose initial- and final-state parts nearly cancel can be off by a larger one. A member with unlike atoms of an element gives the sort that its note names. Unless the quantity names an element, that atom can be of another element from one member to the next, as the one that binds comes first. Outside metals each face has its own zero, its vacuum level, so a change of binding energy between faces includes that of their potentials, and spectra wouldn't show it as it stands. Members can differ in their site and coverage, and their own records have the known errors."], "members": [{"member": "MoO2Cl2", "note": "4f7/2 of surface Hf bonded to 6 O, and to O of the species; its sort is unchecked against measurements", "r²SCAN": 0.58, "HSE06": 0.61, "PBEsol": 0.52}, {"member": "MoOCl4", "note": "4f7/2 of surface Hf bonded to 6 O, and to Cl of the species; its sort is unchecked against measurements", "r²SCAN": 0.58, "HSE06": 0.62, "PBEsol": 0.52}, {"member": "MoF6", "note": "4f7/2 of surface Hf bonded to 5 O, and to 2 F of the species; its sort is unchecked against measurements", "r²SCAN": 0.7, "HSE06": 0.76, "PBEsol": 0.64}, {"member": "Mo(NMe2)4", "note": "4f7/2 of surface Hf bonded to 6 O, and to N of the species; its own record has a doubt; its sort is unchecked against measurements. Its energy was slow to settle, probably as electrons drifted into a level that the hole pulls down, so every functional's value may include some or all of that transfer.", "HSE06": 0.45, "PBEsol": 0.23}]}, {"quantity": "C 1s binding energy from the clean face's vacuum level, in eV", "methods_and_checks": ["Plane-wave PAW DFT in VASP 6.6.1, as the difference of total energies with and without a core hole, corrected on a surface for the hole's periodic images. Each functional takes the same structure, which r²SCAN+rVV10 in our DFT code relaxed, mostly from a learned potential's proposal. Each element's binding energies are tied to one measured line, so the functionals' agreement on their size shows little, and it's their changes between members that test them. The runs have a frozen core, and on our test molecules r²SCAN's 2p shifts of Al, Si, P and S were on average 6 to 7% larger than all-electron PySCF's, by up to 0.6 eV, and some metals' were off by as large a share or more. A small shift whose initial- and final-state parts nearly cancel can be off by a larger one. A member with unlike atoms of an element gives the sort that its note names. Unless the quantity names an element, that atom can be of another element from one member to the next, as the one that binds comes first. Outside metals each face has its own zero, its vacuum level, so a change of binding energy between faces includes that of their potentials, and spectra wouldn't show it as it stands. Members can differ in their site and coverage, and their own records have the known errors."], "members": [{"member": "Mo(CO)6", "note": "Its energy was slow to settle, probably as electrons drifted into a level that the hole pulls down, so every functional's value may include some or all of that transfer. Its values, but for PBEsol's, are from a second start, which stops sooner, with less transfer of electrons, and where a transfer is real the first may be the better.", "HSE06": 292.95, "PBEsol": 292.48}, {"member": "Mo(NMe2)4", "note": "1s of C in Mo(NMe2)4, bonded to 3 H and N; its own record has a doubt; its sort is unchecked against measurements", "r²SCAN": 289.96, "HSE06": 289.99, "PBEsol": 289.91}]}]}